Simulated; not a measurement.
{"formula": "BaCdPoO", "space_group": "P6_3mc", "property": "electric field gradients and quadrupole couplings", "method": {"name": "r²SCAN+rVV10", "program": "dft", "known_error": "In our tests on 74 crystals, 83 quadrupole couplings of various elements lay typically 10% from the measured ones, and within 25% four times in five, though small ones can be far off."}, "notes": ["The gradients are for atoms at rest. Vzz is the tensor's principal value of largest size. A coupling is the size of eQVzz/h, for the isotope's tabulated quadrupole moment Q (Stone, IAEA, INDC(NDS)-0833, 2021).", "Spin–orbit coupling is left out, which can move the gradients at and beside Po. In our tests it moved some heavy elements' by next to nothing, and Bi's in Bi₂Se₃ by over half.", "We haven't compared a gradient at Po with measurement, so the known error doesn't cover it.", "The remaining notes are on the crystal's structure and ground state.", "Nearly all the compounds of Po from which the hull is built are copies of like elements' compounds, so a missing competing phase is likelier than usual.", "The ground state's two gaps alone don't show whether spin–orbit coupling has inverted the bands.", "Without spin–orbit coupling, the gap in r²SCAN+rVV10 of a compound of Pb, Bi or Po can be far wider than the real one, as it is in PbTe and Bi₂Te₃.", "With spin–orbit coupling a gap in r²SCAN+rVV10 is usually too narrow, unless the bands are inverted, so it needn't be nearer the real one than the gap without."], "values": {"sites": {"Ba": {"Vzz_1e21_V_per_m2": 15.7, "asymmetry": 0.0, "isotope": "137Ba", "quadrupole_coupling_size_MHz": 89.5, "highest_NQR_line_MHz": 44.8}, "Cd": {"Vzz_1e21_V_per_m2": -11.1, "asymmetry": 0.0}, "Po": {"Vzz_1e21_V_per_m2": -6.85, "asymmetry": 0.0}, "O": {"Vzz_1e21_V_per_m2": 6.88, "asymmetry": 0.0, "Vzz_axis": "along c (towards a neighbouring Cd)", "isotope": "17O", "quadrupole_coupling_size_MHz": 4.26, "highest_NQR_line_MHz": 1.28}}}, "structure": {"cell": {"a": 4.485, "c": 13.328}, "sites": [["Ba", "2b", "1/3", "2/3", 0], ["Cd", "2a", 0, 0, 0.1988], ["Po", "2b", "1/3", "2/3", 0.2942], ["O", "2a", 0, 0, 0.0395]], "relaxed_in": "r²SCAN+rVV10", "starting_structure": "a guess, made by putting other elements into another crystal's structure, with its cell estimated from like compounds, by learned potentials and a fit to DFT's volumes"}, "ground_state": {"method": "r²SCAN+rVV10", "program": "dft", "energy_above_hull_meV_per_atom": 0, "magnetic_order": "none"}, "notes_on_the_results": {"notes": ["By Löwdin's projections, O's p orbital along the axis of Vzz holds 1.62 electrons, and the two across it 1.73 each on average. These counts move charge from anions to cations, so they compare only between sites with like neighbours, and to about 0.03 electron. In our tests an imbalance of under 0.2 electron followed the gradient poorly."]}, "run_times": {"this_property": ["r²SCAN+rVV10 single point with electric field gradients (8 atoms, 243 k-points): 38 s on 4 vCPUs (Intel Xeon).", "r²SCAN+rVV10 single point (8 atoms, 243 k-points): 41 s on 4 vCPUs (Intel Xeon).", "Together these used 5.3 vCPU-minutes."]}}